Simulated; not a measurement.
{"formula": "Rh2SnSi", "space_group": "Pmmn", "property": "Bader charges", "method": {"name": "r²SCAN, with Bader's analysis of the density", "program": "our DFT code", "known_error": "In our tests on over 100 crystals, our DFT code's and VASP's mean charges of an element differed by 0.01 e in the median, and by about 0.3 e at most, in perchlorates, where our DFT code's match a calculation with all the electrons."}, "notes": ["A Bader charge is not an oxidation state: in a salt it's usually smaller, and in an alloy it also counts how the atoms share the space.", "Our own script averages the atoms' charges, and gives any maximum of the density on a bond between two like atoms of a non-metal or metalloid to those atoms.", "Electrons between the atoms, as in an electride, count as an atom's unless the density has a maximum there.", "The values leave out spin–orbit coupling."], "structure": {"origin_choice": 2, "cell": {"a": 3.659, "b": 5.664, "c": 6.35}, "sites": [["Rh", "4e", 0.25, 0.0021, 0.1935], ["Sn", "2a", 0.25, 0.25, 0.5703], ["Si", "2b", 0.25, 0.75, 0.8933]], "relaxed_in": "r²SCAN", "starting_structure": "a calculated one from the Open Quantum Materials Database"}, "values": {"mean_charges_e": {"Rh": -0.85, "Sn": 0.65, "Si": 1.04}, "mean_basin_volumes_Å3": {"Rh": 18.2, "Sn": 19.0, "Si": 10.4}}, "ground_state": {"method": "r²SCAN", "program": "our DFT code", "energy_above_hull_meV_per_atom": 0, "magnetic_order": "none"}, "run_times": {"this_property": ["Our DFT code, r²SCAN single point with Bader charges (8 atoms, 672 k-points): 26 s on 4 vCPUs (AMD EPYC)."]}}